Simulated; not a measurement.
{"formula": "La2O3", "space_group": "P-3m1", "property": "the elastic constants, and the bulk, shear and Young's moduli", "method": {"name": "small strains, starting from the crystal as relaxed in vdW-DF-cx", "program": "VASP 6.6.1", "run_in": "vdW-DF-cx", "as_run": ["VASP strained the relaxed crystal, in vdW-DF-cx."], "by_quantity": ["bulk modulus: vdW-DF-cx, Hill's mean"], "in_general": "The cell is strained slightly along each independent direction, its atoms are relaxed, and the elastic constants are read from the stresses, in the ground state's own method and magnetic order. The moduli are Hill's means for a dense polycrystal at 0 K. They say how a perfect crystal gives at first, and nothing of when it yields or breaks. Our DFT code, VASP or ABINIT gives the forces and stresses, and our own scripts fit the constants to them. Outside our DFT code they also relax the atoms, and they correct VASP's stress for its cutoff."}, "notes": ["VASP strained the relaxed crystal, in vdW-DF-cx."], "caution": "Some of these results are doubtful; see the notes after them.", "values": {"bulk_modulus_in_GPa": 123, "shear_modulus_in_GPa": 45, "Young's_modulus_in_GPa": 120}, "structure": {"cell": {"a": 3.916, "c": 6.034}, "sites": [["La", "2d", "1/3", "2/3", 0.2447], ["O", "1a", 0, 0, 0], ["O", "2d", "1/3", "2/3", 0.6463]], "relaxed_in": "vdW-DF-cx", "starting_structure": "a calculated one from the Materials Project"}, "notes_on_the_results": {"notes": ["Elastic constants in GPa (atoms relaxed under strains of about 1%, x along a and y in the plane of a and b): C₁₁ = 214, C₁₂ = 130, C₁₃ = 87.0, C₃₃ = 131, C₄₄ = 67.0, C₁₄ = 27.9.", "A polycrystal, by Hill's mean: bulk modulus 123 GPa, shear modulus 44.8 GPa, Young's modulus 120 GPa, Poisson's ratio 0.34. The crystal is so anisotropic that the mean is only a rough guide, since Reuss's and Voigt's bounds put the shear modulus between 37.4 and 52.1 GPa."]}, "run_times": {"this_calculation": ["The learned potential PET-OMat, finite-difference Hessian to precondition DFT's relaxation, 4 runs (5 atoms): 11 to 15 s each on 4 vCPUs (AMD EPYC), summing to 56 s.", "VASP, vdW-DF-cx relaxation in a fixed cell for the elastic constants, 4 runs (5 atoms, 288 k-points): from 92 s (2 steps) to 2.1 min (3 steps) on 16 vCPUs (AMD EPYC), summing to 7.4 min.", "Together these used 2.0 vCPU-hours."]}}